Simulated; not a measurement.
{"formula": "LiFeBO3", "space_group": "P1", "property": "relaxed structure and formation energy", "method": {"name": "r²SCAN+U (U = 2.5 eV on Fe)", "program": "dft", "known_error": "On oxides and halides with a U in our tests, it missed measured formation enthalpies by 0.03 eV per atom and volumes by 1% on average. Its competing phases and elements may have used any of our builds. Put on one zero, their energies agreed within 0.13 meV per atom in nine of ten, but about one magnetic run in fifty ended in another state."}, "notes": ["A learned potential took the relaxation's first steps, and DFT finished it. No distortion of lower symmetry was looked for, except any that an order of spins or orbitals brings, so the crystal may be unstable against one.", "The hull is built from a list of measured and predicted phases of these elements, in the same method. Most of those were relaxed by a learned potential and then loosely by DFT, which in a few left the potential's cell as it was.", "The energies of the metals with a U, and of O₂, F₂ and Cl₂, each have a shift that is fitted to measured formation enthalpies.", "A label such as Li1 counts that element's sites, in the structure's order.", "The formation energy is relative to bcc Li, Fe's fitted energy, α-rhombohedral B and O₂'s fitted energy.", "In our tests on oxides, the gap in r²SCAN with a U missed measured ones by 0.5 eV on average, and was about as often too wide as too narrow.", "r²SCAN+U can choose the wrong magnetic order, or give one to a crystal that really has none.", "With a U, an order of the d orbitals can distort a crystal far more than it really does."], "caution": "Some of these results are doubtful; see the notes after them.", "structure": {"cell": {"a": 3.123, "b": 8.057, "c": 8.065, "alpha": 60.19, "beta": 89.07, "gamma": 89.14}, "sites": [["Li", "1a", 0, 0, 0], ["Li", "1a", 0.0043, 0.2523, 0.4308], ["Li", "1a", 0.9684, 0.5698, 0.6852], ["Fe", "1a", 0.469, 0.2892, 0.0722], ["Fe", "1a", 0.4891, 0.6408, 0.3243], ["Fe", "1a", 0.5194, 0.8922, 0.7206], ["B", "1a", 0.0031, 0.6078, 0.039], ["B", "1a", 0.4906, 0.2744, 0.7048], ["B", "1a", 0.9772, 0.9408, 0.3708], ["O", "1a", 0.0123, 0.1367, 0.2645], ["O", "1a", 0.0447, 0.5212, 0.2348], ["O", "1a", 0.0578, 0.803, 0.9269], ["O", "1a", 0.4714, 0.4716, 0.6171], ["O", "1a", 0.4965, 0.1858, 0.5957], ["O", "1a", 0.5016, 0.1658, 0.9018], ["O", "1a", 0.9073, 0.5, 0.9546], ["O", "1a", 0.9422, 0.8353, 0.28], ["O", "1a", 0.9804, 0.8509, 0.567]], "relaxed_in": "r²SCAN+U (U = 2.5 eV on Fe)", "before_relaxation": {"source": "a calculated one from the Materials Project", "space_group": "P-6", "cell": {"a": 8.199, "c": 3.151}, "sites": [["Li", "3j", 0.3688, 0.052, 0], ["Fe", "3k", 0.0404, 0.6977, 0.5], ["B", "1a", 0, 0, 0], ["B", "1c", "1/3", "2/3", 0], ["B", "1f", "2/3", "1/3", 0.5], ["O", "3j", 0.0884, 0.8931, 0], ["O", "3j", 0.1381, 0.5873, 0], ["O", "3k", 0.4711, 0.2245, 0.5]]}}, "values": {"formation_energy_eV_per_atom": -2.234, "energy_above_hull_meV_per_atom": 6, "band_gap_eV": 2.75, "gap_is_direct": false, "least_direct_gap_eV": 2.79, "density_g_per_cm3": 3.44, "volume_Å3_per_atom": 9.78, "magnetic_order": "ferrimagnetic", "kind_of_order_is_decided_in_this_method": false, "net_moment_μB_per_formula_unit": 1.33, "dimensions_of_bonding": 3, "is_polar": true, "nearest_neighbours_Å": {"B–O": 1.37, "Li–O": 1.94, "Fe–O": 2.01}, "neighbours": {"Li1, Li2 and Li3": "4 O at 1.94 to 1.98 Å [LiO₄ tetrahedron, angles 99 to 118°]", "Fe1, Fe2 and Fe3": "5 O at 2.01 to 2.29 Å [FeO₅ square pyramid]", "B1, B2 and B3": "3 O at 1.37 to 1.38 Å", "O1, O2, O3, O8 and O9": "1 B at 1.37 to 1.38 Å, 1 Li at 1.95 to 1.98 Å and 2 Fe at 2.01 to 2.25 Å", "O4, O5 and O6": "1 B at 1.38 Å, 2 Li at 1.94 to 1.96 Å and 1 Fe at 2.06 Å", "O7": "1 B at 1.38 Å, 1 Li at 1.96 Å and 2 Fe at 2.02 and 2.29 Å"}, "shortest_distances_of_other_pairs_Å": {"Li–Fe": 3.06, "Li–Li": 3.12, "Fe–Fe": 3.12}, "lowest_mixture_of_other_formulas": [{"formula": "LiBO2", "space_group": "I-42d", "share_of_atoms": 0.533, "formation_energy_eV_per_atom": -2.636, "structure_is_from": "the Materials Project"}, {"formula": "Fe3O2(BO3)", "space_group": "Pbam", "share_of_atoms": 0.3, "formation_energy_eV_per_atom": -1.913, "structure_is_from": "the Materials Project"}, {"formula": "LiFeO2", "space_group": "I4_1/amd", "share_of_atoms": 0.133, "formation_energy_eV_per_atom": -1.949, "structure_is_from": "the Materials Project"}, {"formula": "Fe", "share_of_atoms": 0.033}], "energy_above_that_mixture_meV_per_atom": 6}, "measured": ["Measured on LiFeBO3 (P21/c): volume 9.70 Å³/atom (293 K, diffraction)."], "notes_on_the_results": {"notes": ["The crystal's relaxation began in space group P-6 with 18 atoms in the primitive cell, and didn't keep that symmetry.", "Through its 4 O, each Li shares corners with 2 Li (Li–O–Li 106 to 107°), 6 Fe and 4 B. Through its 5 O, each Fe shares edges with 2 Fe, and corners with 6 Li and 5 B. Through their 3 O, B1 and B3 each share corners with 3 Li and 6 Fe. Through its 3 O, B2 shares corners with 6 Li and 3 Fe.", "Another structure of this formula, one from the Materials Project in space group Cc, lies 5 meV per atom below the crystal. That structure has a formation energy of −2.239 eV per atom and 9.7 Å³ per atom, and is listed with 24 atoms in its primitive cell. On its own mesh of k-points, that structure's gap is 2.8 eV in r²SCAN+U (a full calculation may find another magnetic order, and a gap that differs by about 1 eV).", "The lowest calculated mixture of competing phases rests on the fitted energy of Fe, with which that metal's compounds are usually off by 0.1 eV for each of its atoms, and seldom by over 0.3. Alloys and other metal-rich compounds of Fe are left out in r²SCAN+U, and one of them might lower the mixture.", "The magnetic order is undecided, since the lowest states are too close to rank with confidence.", "Occupations of the d shells' natural orbitals, out of 1 for each spin, with U = 2.5 eV on Fe: Fe2, majority 1.00 × 3, 0.99 × 2 and minority 0.99, 0.12, 0.07, 0.04, 0.03; Fe3, majority 1.00 × 3, 0.99 × 2 and minority 0.99, 0.12, 0.07, 0.04, 0.03; Fe1, majority 1.00 × 3, 0.99 × 2 and minority 0.99, 0.12, 0.07, 0.04, 0.03.", "The electrons with a U may settle in several states, and this is the lowest that a search found in this cell. The orbitals with a U have less symmetry than the starting structure, and the atoms were free to follow.", "The band gap runs from the top of the valence bands at a point near k = (0.15, 0, −0.07) in the majority spin to the bottom of the conduction bands at Γ in the other. The least direct gap within one spin lies at Γ. Here k is in the reciprocal axes of the conventional cell."]}, "run_times": {"relaxation_and_ground_state": ["The learned potential PET-OMat, first guess at the structure, which DFT may not use (18 atoms): 11 s on 4 vCPUs (AMD EPYC).", "r²SCAN+U single point, 5 runs (18 atoms): from 16 s (60 k-points, light settings) to 65 s (72 k-points, spin-polarised) on 4 vCPUs (Intel Xeon), summing to 3.1 min.", "r²SCAN+U single point, 45 runs (spin-polarised): from 9 s (18 atoms, 72 k-points, light settings) to 2.2 min (36 atoms, 120 k-points) on 16 vCPUs, summing to 17 min.", "r²SCAN+U search for the lowest filling of the orbitals, 3 runs (18 atoms, 20 k-points, spin-polarised, light settings): 1.7 to 5.0 min each on 4 vCPUs (Intel Xeon), summing to 9.1 min.", "r²SCAN+U relaxation, 2 runs (18 atoms, spin-polarised): 42 s (60 k-points, 6 steps) and 54 s (72 k-points, 10 steps) on 16 vCPUs.", "r²SCAN+U single point with band energies, 2 runs (18 atoms, 240 k-points, spin-polarised): 47 s (bands at 221 k-points) and 74 s (bands at 22 k-points) on 16 vCPUs.", "Together these used 6.4 vCPU-hours."]}}